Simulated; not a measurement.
{"formula": "Ho5S7", "space_group": "C2/m", "property": "vacancy", "of": {"defect": "S vacancy", "site": ["S", "4i", 0.0416, 0, 0.7851], "charge": 0}, "method": {"name": "r²SCAN supercell, relaxed in a fixed cell", "program": "our DFT code", "known_error": "In 25 pure metals the vacancy's energy was 0.3 eV from the measured one on average and up to 1.1 eV off; no alloy or metallic compound was checked, and of magnetic compounds only two oxides, whose O vacancies were 0.3 and 0.9 eV too high."}, "notes": ["It is in a supercell of 60 atoms that repeats every 11.4 Å.", "Its cell was run without spin, so no moment was looked for.", "The 4f electrons of Ho are held in the core, so their moments are left out, and their number can't change beside a vacancy.", "In the compound the chemical potential of S is at most its element's, and wherever it is lower, the vacancy costs less by as much.", "An element's sites are numbered in the order in which the structure lists them.", "The remaining notes are on the crystal's structure and ground state.", "Ho is calculated as trivalent, with its 4f electrons held in the core, so their moment and levels are left out. Its PAW file is pslibrary's, regenerated with an added f projector that was set by agreement with VASP."], "values": {"formation_energy_with_its_atom_put_in_its_element_eV": 4.89, "the_same_with_no_atom_moved_eV": 5.0, "element_as": "orthorhombic S₈ (space group Fddd)", "change_of_net_moment_without_4f_moments_muB": null}, "structure": {"cell": {"a": 12.746, "b": 3.776, "c": 11.529, "beta": 104.6}, "sites": [["Ho", "2a", 0, 0, 0], ["Ho", "4i", 0.1117, 0, 0.4214], ["Ho", "4i", 0.2999, 0, 0.1876], ["S", "2d", 0, 0.5, 0.5], ["S", "4i", 0.0416, 0, 0.7851], ["S", "4i", 0.2592, 0, 0.6471], ["S", "4i", 0.3411, 0, 0.9486]], "relaxed_in": "r²SCAN", "starting_structure": "a calculated one from the Materials Project"}, "ground_state": {"method": "r²SCAN", "program": "our DFT code", "energy_above_hull_meV_per_atom": 3, "magnetic_order_without_4f_moments": "none"}, "notes_on_the_results": {"notes": ["Of the sites that DFT relaxed, the cheapest is S2.", "Relaxing moves the nearest atoms: 4 Ho by 0.05 to 0.18 Å inwards.", "A learned potential (PET-OMat) gave DFT its first guesses, and found no other low minimum by pushing the atoms around this vacancy. Also relaxed: S4, 0.12 eV higher (its largest move is S's 0.10 Å); S3, 0.17 eV higher (its largest move is S's 0.14 Å); S1, 0.21 eV higher (its largest move is Ho's 0.05 Å). Part of that comparison is only on the relaxation's coarser k-points."]}, "run_times": {"this_property": ["The learned potential PET-OMat, relaxations of a supercell with a vacancy (59 atoms, 4 defect positions): 49 s on 16 vCPUs (Intel Xeon).", "Our DFT code, r²SCAN relaxation in a fixed cell, 5 runs (16 k-points): from 29 s (59 atoms, 5 steps) to 60 s (59 atoms, 6 steps) on 16 vCPUs (AMD EPYC), summing to 3.4 min.", "Our DFT code, r²SCAN single point, 7 runs: from 15 s (12 atoms, 625 k-points) to 3.5 min (59 atoms, 5×5×5 k-mesh) on 16 vCPUs (AMD EPYC), summing to 9.7 min.", "Our DFT code, r²SCAN single point (12 atoms, 80 k-points): 13 s on 4 vCPUs (AMD EPYC).", "Together these used 3.7 vCPU-hours.", "Its runs, timed or not, include those on the perfect crystal, but not any shared ones behind its element's energy."]}}